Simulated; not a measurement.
{"formula": "Pb15TiO17", "space_group": "Pmm2", "property": "vacancy", "of": {"defect": "Pb vacancy", "site": ["Pb", "2h", 0.5, 0.4425, 0.4988], "charge": 0}, "method": {"name": "r²SCAN+rVV10 supercell, relaxed in a fixed cell", "program": "dft", "known_error": "In 25 pure metals the vacancy's energy was 0.3 eV from the measured one on average and up to 1.1 eV off, and five vacancies other than O's in compounds with a gap were 0.2 to 1.1 eV too low; no alloy or metallic compound was checked, and of magnetic compounds only two oxides, whose O vacancies were 0.3 and 0.9 eV too high."}, "notes": ["It is in a supercell of 132 atoms that repeats every 9.1 Å.", "In the compound the chemical potential of Pb is at most its element's, and wherever it is lower, the vacancy costs less by as much.", "Only the neutral defect was calculated, though in a crystal with a gap a charged one may cost less.", "An element's sites are numbered in the order in which the structure lists them.", "The values leave out spin–orbit coupling.", "The remaining notes are on the crystal's structure and ground state.", "The gap in r²SCAN+rVV10 is typically 20 to 30% too narrow, by our tests."], "caution": "Some of these results are doubtful; see the notes after them.", "structure": {"cell": {"a": 3.824, "b": 32.884, "c": 4.895}, "sites": [["Pb", "1a", 0, 0, 0], ["Pb", "2g", 0, 0.1264, 0], ["Pb", "2g", 0, 0.2527, 1], ["Pb", "2g", 0, 0.3792, 0.9961], ["Pb", "2h", 0.5, 0.0632, 0.5201], ["Pb", "2h", 0.5, 0.1896, 0.5202], ["Pb", "2h", 0.5, 0.3159, 0.52], ["Pb", "2h", 0.5, 0.4425, 0.4988], ["Ti", "1b", 0, 0.5, 0.9132], ["O", "1b", 0, 0.5, 0.2666], ["O", "1c", 0.5, 0, 0.7419], ["O", "1d", 0.5, 0.5, 0.7923], ["O", "2g", 0, 0.0632, 0.7782], ["O", "2g", 0, 0.1895, 0.7782], ["O", "2g", 0, 0.3159, 0.7779], ["O", "2g", 0, 0.444, 0.7815], ["O", "2h", 0.5, 0.1264, 0.742], ["O", "2h", 0.5, 0.2528, 0.742], ["O", "2h", 0.5, 0.379, 0.74]], "relaxed_in": "r²SCAN+rVV10", "starting_structure": "a calculated one from the Materials Project"}, "values": {"formation_energy_with_its_atom_put_in_its_element_eV": 4.29, "the_same_with_no_atom_moved_eV": 5.71, "element_as": "fcc Pb (space group Fm-3m)", "change_of_net_moment_muB": 0.0}, "ground_state": {"method": "r²SCAN+rVV10", "program": "dft", "energy_above_hull_meV_per_atom": 5, "magnetic_order": "none"}, "notes_on_the_results": {"notes": ["Of the sites that DFT relaxed, the cheapest is Pb8.", "Relaxing moves the nearest atoms: 4 O by 0.15 to 0.26 Å outwards.", "The crystal's gap in r²SCAN+rVV10 is 1.53 eV, and the vacancy leaves 2.0 holes in the valence band or near it. Electrons or holes crowd the band of so small a cell, and an estimate of that, 0.03 eV, has been taken off the energy.", "Many real oxides, nitrides and halides trap a hole on one or two anions beside a cation's vacancy, and a functional without exact exchange tends to spread it. So such a vacancy's empty levels may lie much deeper in the gap, and nothing here shows that it is a shallow acceptor.", "A learned potential (PET-OMat) gave DFT its first guesses, and found no other low minimum by pushing the atoms around this vacancy. Nine further starting structures for DFT, on three of the sites, had a new bond between two of the vacancy's anions. Those gave no clearly lower form. Also relaxed: Pb4 from its first guess, 0.06 eV higher (its largest move is O's 0.25 Å); Pb5 from its first guess, 0.09 eV higher (its largest move is O's 0.25 Å); Pb2, 0.09 eV higher (its largest move is O's 0.25 Å); Pb1, 0.09 eV higher; Pb6, 0.10 eV higher; Pb3, 0.11 eV higher; Pb7, 0.15 eV higher; Pb4 from a starting structure with bonded anions, 0.67 eV higher; Pb8 from a starting structure with bonded anions, 0.89 eV higher; Pb5 from a starting structure with bonded anions, 0.93 eV higher; Pb4 from a starting structure with bonded anions, 0.96 eV higher; Pb8 from a starting structure with bonded anions, 0.97 eV higher; and 4 more."]}, "run_times": {"this_property": ["The learned potential PET-OMat, relaxations of a supercell with a vacancy (131 atoms, 8 defect positions): 5.0 min on 16 vCPUs (Intel Xeon).", "r²SCAN+rVV10 relaxation in a fixed cell, 18 runs (4 k-points): from 41 s (131 atoms, 6 steps) to 5.7 min (131 atoms, 14 steps) on 16 vCPUs, summing to 44 min.", "r²SCAN+rVV10 single point, 51 runs: from 28 s (33 atoms, 36 k-points) to 3.6 min (131 atoms, 9 k-points) on 16 vCPUs, summing to 97 min.", "r²SCAN+rVV10 single point (33 atoms, 16 k-points): 36 s on 4 vCPUs (Intel Xeon).", "Together these used 39 vCPU-hours.", "Its runs, timed or not, include those on the perfect crystal, but not any shared ones behind its element's energy."]}}